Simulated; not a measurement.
{"formula": "Nb3P2", "space_group": "Pnma", "property": "Bader charges", "method": {"name": "r²SCAN, with Bader's analysis of the density", "program": "our DFT code", "known_error": "In our tests on over 100 crystals, our DFT code's and VASP's mean charges of an element differed by 0.01 e in the median, and by about 0.3 e at most, in perchlorates, where our DFT code's match a calculation with all the electrons."}, "notes": ["Sites are numbered by element in the order of the structure's list, and are given only where an element's atoms differ by 0.05 e or more.", "A Bader charge is not an oxidation state: in a salt it's usually smaller, and in an alloy it also counts how the atoms share the space.", "Our own script averages the atoms' charges, and gives any maximum of the density on a bond between two like atoms of a non-metal or metalloid to those atoms.", "Electrons between the atoms, as in an electride, count as an atom's unless the density has a maximum there."], "values": {"mean_charges_e": {"Nb": 1.0, "P": -1.5}, "charges_of_unlike_sites_e": {"Nb1": 1.05, "Nb2": 0.96, "Nb3": 0.98}, "mean_basin_volumes_Å3": {"Nb": 14.5, "P": 18.1}}, "structure": {"cell": {"a": 9.777, "b": 3.435, "c": 9.482}, "sites": [["Nb", "4c", 0.0524, 0.25, 0.1235], ["Nb", "4c", 0.2087, 0.25, 0.7943], ["Nb", "4c", 0.3815, 0.25, 0.0716], ["P", "4c", 0.3006, 0.25, 0.4951], ["P", "4c", 0.4608, 0.25, 0.8223]], "relaxed_in": "r²SCAN", "starting_structure": "a calculated one from the Alexandria database"}, "ground_state": {"method": "r²SCAN", "program": "our DFT code", "energy_above_hull_meV_per_atom": 33, "magnetic_order": "none"}, "run_times": {"this_property": ["Our DFT code, r²SCAN single point with Bader charges (20 atoms, 288 k-points): 24 s on 16 vCPUs (AMD EPYC)."]}}